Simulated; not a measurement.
{"material": "amorphous SiO₂/largely crystalline HfO₂ with an oxide layer of 50% Al and 50% Ca, at 3.6×10¹⁴ cations/cm²", "family": "thinner and thicker dipole layers between amorphous silica and largely crystalline hafnia", "design": {"dopant": "Al", "codopant": "Ca", "share": 50, "cations": 4}, "added_cations_1e14_per_cm2": {"Al": 1.81, "Ca": 1.81}, "method": "Learned potentials made this structure. NEP89 quenched the two films, and PET-MAD relaxed them, and then, with every mass set to 25 u, melted the middle of the stack at 5000 K, held it at 3200 K for 4.5 ps, cooled it to 1400 K in 9 ps and then to 100 K, and relaxed it. r²SCAN at 500 eV (PAW, Γ point, dipole correction) then relaxed it for up to 12 steps, towards 0.12 eV/Å. Atoms tagged 0 stayed where the potentials put them, and those tagged 2 moved as one body. The undoped stacks' and crystalline oxides' values were calculated beforehand in the DFT code, with the same PAW files. A threshold shift is the vacuum step of a blank, which is the same stack with a layer of HfO₂, less this stack's. The blank's layer has as many cations as this one. What HSE06 adds to the blank is taken from a blank with eight. No cell was tested for whether bonds still join the silica to the hafnia.", "check_against_measurements": "At this dose the method failed its check. With La, Al and Y, mean shifts from the blank were 0.165 V off, where predicting no shift gives 0.166, though the three came out in the measured order. From the stack with no layer, which wasn't the check's zero, they were 0.05 V off. The measured values were interpolated or scaled from other doses, and the other elements and quantities are unchecked at this one. Measured with Al alone, in other stacks: +40 mV for each 10¹⁴/cm² (Suarez-Segovia et al., IEEE Electron Device Letters), and +0.12 V for 0.56 nm of its oxide (Zheng et al., IEEE Transactions on Electron Devices, 2022). No measured shift was compared for Ca.", "limits": "There is no silicon channel, gate metal or fixed charge, and the layer was put at the interface by hand. The potentials have no explicit long-range electrostatics. PET-MAD's energies favour large dipoles more than r²SCAN's do, so it probably exaggerates differences between layers. The slab's free faces can set its gap. The melt's height is fixed by an assumed volume for each oxide, which the added thickness mostly repeats.", "note": "This is one small glass. Its step scatters from glass to glass by 0.6 to 1.2 V, depending on the layer, so only the mean of many is a prediction. A state's shares are as the DFT code divides it among the atoms, and another division would give other shares.", "zero_of_the_shifts": "The blank only adds HfO₂ to HfO₂, which should shift nothing, yet its vacuum step lies 0.21 ± 0.05 V from that of the stack with no layer, for an unknown cause. So the zero of these shifts is unsure by about that much, and those from the blank were mostly more negative than the measured ones.", "threshold_shift_of_all_cells_V": {"mean": -0.305, "standard_error": 0.076, "cells": 128, "mean_from_the_stack_with_no_layer": -0.091}, "r2SCAN": {"vacuum_step_hafnia_less_silica_eV": -1.036, "slab_gap_eV": 4.505, "highest_filled_state_shares": {"Si": 0.01, "O": 0.95, "Hf": 0.03, "Ca": 0.0, "Al": 0.01}, "lowest_empty_state_shares": {"Si": 0.0, "O": 0.39, "Hf": 0.61, "Ca": 0.0, "Al": 0.0}, "threshold_shift_V": -1.371, "largest_force_left_eV_per_angstrom": 0.096, "dopants": {"Al": {"effective_coordination_number": 4.4, "oxygen_bond_angstrom": 1.819, "share_of_its_oxygens_on_Si": 0.22, "share_of_its_oxygens_on_Hf": 1.0}, "Ca": {"effective_coordination_number": 5.87, "oxygen_bond_angstrom": 2.438, "share_of_its_oxygens_on_Si": 0.36, "share_of_its_oxygens_on_Hf": 0.86}}, "Si_O_Si_bridges": 45, "oxygens_on_one_Si": 6, "O_O_bonds": 0}, "structure_from_the_learned_potentials": {"cell_angstrom": [10.5, 10.5, 28.0], "elements": "Si O O O O O Si O O O O O Si Si O Si O O O Si O O O Si O Si Si Si O O Si Si O Si Si Si O O O Si Si O Si O O Si O O O O O Si O Si O O O O Si O Si O Si O O O O O O O O O O O O O O O Hf Hf O O O O O Hf Hf Hf Hf O O O O O O O Hf O Hf Hf O Hf O Hf Hf O O O O O Hf O O O O O O Hf O O O Hf O O Hf Hf O Hf O O Hf O Hf Hf O Hf O O O O O O Hf Hf Ca O O Ca O O O Al Al", "tags": "110111110011111110000100100001110110001000001000001010101010001011100111111222121221212111212211212222212221112112122112121111122212212211122211111111111", "positions_angstrom": [[9.835, 2.017, 11.958], [1.669, 6.102, 13.172], [5.498, 1.942, 7.99], [5.348, 7.654, 11.977], [8.445, 1.163, 12.077], [3.544, 7.595, 10.168], [2.428, 6.602, 9.64], [0.103, 4.648, 14.709], [8.62, 5.064, 6.89], [3.021, 6.167, 8.196], [3.388, 1.206, 12.725], [7.135, 3.227, 11.089], [4.777, 8.448, 10.681], [7.004, 1.932, 12.127], [4.212, 2.326, 15.097], [9.308, 3.714, 14.382], [5.452, 5.353, 10.441], [2.45, 4.68, 5.987], [6.457, 4.384, 8.219], [3.416, 8.642, 6.451], [3.221, 0.674, 7.63], [8.0, 5.544, 9.633], [1.993, 8.897, 7.247], [6.089, 3.212, 7.168], [10.034, 7.26, 14.202], [8.752, 9.887, 7.512], [2.376, 6.126, 6.682], [6.188, 8.374, 8.002], [5.011, 3.895, 6.164], [3.713, 1.69, 10.103], [2.574, 5.095, 12.331], [4.239, 0.846, 11.38], [9.232, 0.253, 6.213], [7.012, 4.811, 10.74], [0.659, 6.148, 14.46], [0.744, 7.982, 7.774], [3.233, 3.182, 7.983], [9.786, 8.64, 7.685], [1.056, 7.441, 9.301], [7.53, 5.58, 8.006], [8.826, 3.444, 6.791], [0.48, 1.343, 7.83], [0.002, 1.269, 6.271], [3.533, 9.895, 5.421], [2.312, 5.414, 10.75], [3.462, 3.5, 6.383], [7.404, 2.807, 6.32], [4.726, 8.61, 7.384], [8.807, 0.345, 8.832], [3.287, 2.171, 5.477], [4.175, 5.356, 12.778], [3.953, 1.818, 8.532], [0.702, 1.407, 12.588], [2.821, 0.724, 6.024], [2.279, 3.558, 12.722], [9.991, 2.781, 5.864], [5.834, 1.012, 11.476], [9.069, 2.975, 8.333], [5.397, 6.048, 11.93], [6.768, 6.92, 7.584], [9.789, 1.638, 8.89], [0.836, 6.633, 6.843], [2.049, 2.036, 13.252], [7.237, 9.408, 7.338], [4.044, 9.793, 11.113], [10.22, 2.047, 10.377], [9.473, 3.406, 12.743], [3.229, 7.18, 5.77], [1.272, 0.677, 5.51], [6.9, 5.496, 12.296], [6.471, 2.104, 13.652], [5.986, 8.589, 9.599], [0.986, 5.806, 18.532], [6.544, 3.616, 16.791], [1.554, 6.534, 15.756], [10.177, 5.505, 22.53], [2.12, 5.51, 22.569], [7.688, 3.762, 20.761], [2.892, 2.21, 16.687], [0.972, 0.255, 22.15], [9.159, 0.303, 16.811], [10.215, 3.754, 20.573], [2.122, 9.004, 22.569], [6.472, 1.936, 18.712], [4.922, 5.516, 22.511], [10.338, 0.042, 18.407], [3.553, 9.009, 21.035], [10.374, 3.978, 18.494], [2.542, 5.518, 17.27], [3.989, 9.094, 18.981], [4.924, 2.016, 22.513], [9.033, 9.019, 19.007], [10.214, 7.256, 20.573], [4.963, 7.261, 20.553], [1.489, 3.644, 17.331], [9.334, 1.988, 18.868], [8.805, 5.512, 21.057], [4.843, 9.267, 14.848], [8.805, 2.012, 21.057], [0.973, 7.257, 22.152], [7.69, 7.264, 20.762], [6.213, 0.264, 22.145], [4.922, 9.014, 22.509], [5.314, 0.715, 14.915], [0.974, 3.756, 22.152], [2.434, 0.256, 20.751], [4.962, 3.76, 20.556], [6.025, 8.827, 17.465], [7.994, 4.541, 14.825], [3.784, 5.464, 18.968], [6.215, 3.763, 22.144], [1.146, 1.046, 17.18], [9.017, 3.82, 17.111], [7.362, 5.514, 22.574], [0.774, 8.81, 17.745], [2.437, 3.76, 20.754], [10.178, 9.013, 22.529], [9.365, 8.666, 15.414], [6.319, 6.568, 15.8], [2.124, 2.006, 22.569], [3.854, 2.063, 18.665], [6.215, 7.264, 22.141], [6.298, 5.632, 18.371], [8.984, 5.54, 18.928], [5.023, 7.327, 18.411], [7.682, 5.464, 16.816], [3.948, 4.086, 16.823], [3.554, 2.009, 21.037], [7.365, 2.016, 22.579], [7.687, 0.266, 20.763], [5.256, 3.782, 18.411], [7.362, 9.015, 22.575], [3.553, 5.511, 21.037], [5.151, 0.219, 18.257], [2.434, 7.259, 20.75], [8.805, 9.015, 21.056], [9.0, 7.136, 16.79], [3.692, 7.176, 16.993], [6.434, 0.79, 16.491], [4.961, 0.262, 20.556], [10.182, 2.006, 22.526], [10.213, 0.253, 20.57], [10.104, 7.329, 18.482], [7.91, 2.036, 17.246], [2.51, 8.943, 16.114], [7.568, 9.063, 14.912], [3.854, 0.342, 16.702], [5.666, 4.141, 14.693], [0.392, 9.892, 15.015], [1.718, 1.877, 14.842], [9.428, 2.237, 15.111], [0.184, 1.039, 15.593], [6.147, 8.343, 15.664]]}, "structure_after_r2SCAN": {"cell_angstrom": [10.5, 10.5, 28.0], "elements": "Si O O O O O Si O O O O O Si Si O Si O O O Si O O O Si O Si Si Si O O Si Si O Si Si Si O O O Si Si O Si O O Si O O O O O Si O Si O O O O Si O Si O Si O O O O O O O O O O O O O O O Hf Hf O O O O O Hf Hf Hf Hf O O O O O O O Hf O Hf Hf O Hf O Hf Hf O O O O O Hf O O O O O O Hf O O O Hf O O Hf Hf O Hf O O Hf O Hf Hf O Hf O O O O O O Hf Hf Ca O O Ca O O O Al Al", "tags": "110111110011111110000100100001110110001000001000001010101010001011100111111222121221212111212211212222212221112112122112121111122212212211122211111111111", "positions_angstrom": [[10.072, 2.204, 11.936], [2.065, 6.444, 13.055], [5.498, 1.942, 7.99], [5.4, 7.736, 11.948], [8.679, 1.368, 12.128], [3.565, 7.824, 10.074], [2.501, 6.73, 9.614], [0.524, 5.043, 14.55], [8.62, 5.064, 6.89], [3.021, 6.167, 8.196], [3.626, 1.444, 12.745], [7.374, 3.358, 10.999], [4.836, 8.563, 10.677], [7.247, 2.142, 12.104], [4.598, 2.844, 14.997], [9.714, 4.118, 14.262], [5.624, 5.465, 10.392], [2.45, 4.68, 5.987], [6.457, 4.384, 8.219], [3.416, 8.642, 6.451], [3.221, 0.674, 7.63], [8.122, 5.617, 9.562], [1.993, 8.897, 7.247], [6.089, 3.212, 7.168], [10.47, 7.658, 14.066], [8.752, 9.887, 7.512], [2.376, 6.126, 6.682], [6.188, 8.374, 8.002], [5.011, 3.895, 6.164], [3.84, 1.724, 10.116], [2.815, 5.279, 12.276], [4.448, 0.99, 11.422], [9.232, 0.253, 6.213], [7.181, 4.928, 10.706], [1.095, 6.548, 14.36], [0.744, 7.982, 7.774], [3.233, 3.182, 7.983], [9.786, 8.64, 7.685], [1.079, 7.48, 9.304], [7.53, 5.58, 8.006], [8.826, 3.444, 6.791], [0.48, 1.343, 7.83], [0.002, 1.269, 6.271], [3.533, 9.895, 5.421], [2.525, 5.542, 10.705], [3.462, 3.5, 6.383], [7.404, 2.807, 6.32], [4.726, 8.61, 7.384], [8.807, 0.345, 8.832], [3.287, 2.171, 5.477], [4.416, 5.411, 12.743], [3.953, 1.818, 8.532], [0.941, 1.609, 12.58], [2.821, 0.724, 6.024], [2.426, 3.769, 12.601], [9.991, 2.781, 5.864], [6.035, 1.21, 11.548], [9.069, 2.975, 8.333], [5.568, 6.152, 11.874], [6.768, 6.92, 7.584], [9.789, 1.638, 8.89], [0.836, 6.633, 6.843], [2.287, 2.284, 13.207], [7.237, 9.408, 7.338], [4.251, 9.93, 11.22], [10.342, 2.081, 10.335], [9.793, 3.658, 12.646], [3.229, 7.18, 5.77], [1.272, 0.677, 5.51], [7.082, 5.635, 12.243], [6.804, 2.518, 13.602], [6.04, 8.648, 9.59], [1.558, 6.395, 18.452], [7.068, 4.189, 16.713], [2.013, 6.951, 15.633], [10.813, 6.127, 22.465], [2.756, 6.132, 22.504], [8.324, 4.384, 20.696], [3.368, 2.763, 16.615], [1.608, 0.877, 22.085], [9.69, 0.871, 16.802], [10.85, 4.376, 20.508], [2.757, 9.626, 22.505], [7.045, 2.535, 18.649], [5.558, 6.138, 22.446], [10.901, 0.611, 18.383], [4.188, 9.631, 20.97], [10.902, 4.579, 18.419], [3.086, 6.087, 17.19], [4.601, 9.71, 18.916], [5.559, 2.638, 22.448], [9.604, 9.604, 18.942], [10.85, 7.878, 20.508], [5.599, 7.883, 20.488], [2.013, 4.216, 17.256], [9.914, 2.607, 18.798], [9.441, 6.134, 20.992], [5.302, 9.775, 14.761], [9.44, 2.634, 20.992], [1.608, 7.879, 22.087], [8.326, 7.886, 20.697], [6.849, 0.886, 22.08], [5.558, 9.636, 22.444], [5.724, 1.217, 14.914], [1.61, 4.378, 22.087], [3.07, 0.878, 20.687], [5.598, 4.382, 20.492], [6.553, 9.357, 17.312], [8.436, 4.993, 14.688], [4.372, 6.058, 18.882], [6.85, 4.385, 22.08], [1.675, 1.584, 17.138], [9.55, 4.428, 17.022], [7.998, 6.136, 22.509], [1.389, 9.387, 17.776], [3.072, 4.382, 20.69], [10.813, 9.635, 22.464], [9.833, 9.101, 15.238], [6.85, 7.095, 15.598], [2.76, 2.628, 22.504], [4.428, 2.65, 18.568], [6.85, 7.886, 22.077], [6.86, 6.249, 18.222], [9.574, 6.144, 18.882], [5.55, 7.928, 18.331], [8.188, 6.036, 16.658], [4.481, 4.652, 16.732], [4.189, 2.631, 20.973], [8.001, 2.638, 22.514], [8.322, 0.888, 20.698], [5.804, 4.383, 18.324], [7.998, 9.637, 22.51], [4.188, 6.133, 20.972], [5.715, 0.836, 18.188], [3.07, 7.881, 20.685], [9.44, 9.637, 20.991], [9.547, 7.697, 16.708], [4.188, 7.769, 16.919], [6.939, 1.382, 16.425], [5.597, 0.884, 20.491], [10.818, 2.628, 22.461], [10.848, 0.875, 20.505], [10.672, 7.915, 18.416], [8.463, 2.62, 17.173], [3.01, 9.515, 16.06], [8.051, 9.595, 14.777], [4.372, 0.897, 16.645], [6.109, 4.6, 14.645], [0.862, 10.348, 15.011], [2.079, 2.291, 14.805], [9.825, 2.697, 15.092], [0.596, 1.497, 15.609], [6.632, 8.859, 15.526]]}, "run_times": ["melt and quench of 2 cells with the learned potential PET-MAD, 64 runs (153 atoms): 3,004 to 7,152 s each on 4 vCPUs (AMD EPYC).", "r²SCAN relaxation, 128 runs (153 atoms): 80 to 699 s each on 16 vCPUs (AMD EPYC, Intel Xeon).", "HSE06 single point, 4 runs (153 atoms): 375 to 753 s each on 16 vCPUs (AMD EPYC, Intel Xeon)."]}